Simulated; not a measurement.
{"material": "monolayer PtS₂ on Nb(100)", "family": "contacts to monolayer semiconductors", "design": {"channel": "PtS2", "contact": "Nb", "face": "(100)"}, "system": "monolayer PtS₂ on Nb(100)", "channel": "PtS₂", "contact": "Nb", "contact_structure": "bcc", "contact_face": "(100)", "method": "One unstrained sheet on a slab of the contact, relaxed in r²SCAN+rVV10 by our DFT code, with 0.1 eV of Gaussian smearing, from a structure that the learned potential PET-MAD had chosen and relaxed. The free sheet's HSE06 band edges, with spin–orbit shifts from r²SCAN in VASP, are placed by the electrostatic potential at the sheet's innermost atoms. The values are the cells' weighted mean.", "check_against_measurements": {"summary": "Against published spectra of 18 monolayers on clean conductors (such as those of Bruix et al.), hole barriers were 0.20 eV off (root mean square, and 0.64 at worst), and the change from one channel to another 0.13 eV off, while three monolayer transistors' electron barriers (Xing et al. and Liu et al.) were 0.16 to 0.63 eV under the calculated ones. The change from one contact to another is much less sure: in those spectra it was 0.23 eV off, no better than predicting no change (0.20), and in devices, mostly of thicker flakes that were calculated as one sheet, it was 0.34 eV off against 0.42, a gain that rests on one laboratory's series, with only 5 of 14 large calculated changes measured at half their size or more. One more measured contact gave no result, as its relaxation didn't settle. A later comparison, with one spectrum each of MoSSe, WSSe, PtTe₂, phosphorene, arsenene and PbI₂ (such as that of Sakano et al.), was worse: their hole barriers were 0.38 eV off (0.73 for phosphorene), and a change of channel 0.41 eV, against 0.73 for predicting none. Beyond those, only the dichalcogenides of Mo and W, PtSe₂, InSe and GaSe were compared. The other properties, the metallic compounds and most of the other contacts weren't.", "properties": {"electron barrier": {"bar": "missed, with an error of 0.23 eV in a change of contact in spectra, against 0.20 for predicting no change, though it met the bar in devices and, over all the spectra, for a change of channel", "least_change_taken_as_resolved": "0.45 eV"}, "hole barrier": {"bar": "missed, with an error of 0.23 eV in a change of contact in spectra, against 0.20 for predicting no change, though it met the bar in devices and, over all the spectra, for a change of channel", "least_change_taken_as_resolved": "0.45 eV"}}, "failed": {"a barrier's change between two contacts, against spectra": "an error in a change of 0.23 eV, against a bar of 0.40 and 0.20 for predicting no change, though it beat that against devices"}}, "limits": "This is an ideal, clean and static contact to an undoped sheet, unlike a metal that is evaporated straight onto one. The free sheet's edges are moved rigidly, which leaves out the contact's screening of the gap and the mixing of their states. Barriers read from transistors can be far lower. Only pure Fe, Co and Ni have spin, and no charge density wave is looked for, though a contact's free top layer can relax into one. The sheet can shift one thin slab's work function by up to about 0.3 eV.", "caution": "Some of these results are doubtful; see the notes after them.", "definitions": "The electron barrier is the sheet's conduction edge less the Fermi level, and the hole barrier the Fermi level less its valence edge. The spacing is between the two facing planes of atoms. The work of separation parts the two without letting either relax.", "free_sheet": {"structure": "1T", "lattice_A": [3.523, 3.523], "ionisation_energy_eV": 6.964, "electron_affinity_eV": 4.313}, "values": {"electron_barrier_eV": 2.111, "hole_barrier_eV": 0.539, "work_function_of_slab_underside_eV": 3.698, "vacuum_level_change_on_adding_sheet_eV": 1.927, "rigid_work_of_separation_J_per_m2": 7.225, "spacing_between_outer_planes_A": 1.359}, "cells": [{"contact_thickness": "5 planes", "contact_strains": [0.0298, -0.0384], "area_A2": 129.0, "weight": 0.5, "values": {"electron_barrier_eV": 2.055, "hole_barrier_eV": 0.595, "work_function_of_slab_underside_eV": 3.702, "vacuum_level_change_on_adding_sheet_eV": 1.981, "rigid_work_of_separation_J_per_m2": 6.765, "spacing_between_outer_planes_A": 1.409}, "largest_force_eV_per_A": 0.05, "structure_from_learned_potential": {"cell_A": [[-10.57, 0.0, 0.0], [3.523, -12.205, 0.0], [0.0, 0.0, 25.556]], "symbols": ["Pt", "S", "S", "Pt", "S", "S", "Pt", "S", "S", "Pt", "S", "S", "Pt", "S", "S", "Pt", "S", "S", "Pt", "S", "S", "Pt", "S", "S", "Pt", "S", "S", "Pt", "S", "S", "Pt", "S", "S", "Pt", "S", "S", "Nb", "Nb", "Nb", "Nb", "Nb", "Nb", "Nb", "Nb", "Nb", "Nb", "Nb", "Nb", "Nb", "Nb", "Nb", "Nb", "Nb", "Nb", "Nb", "Nb", "Nb", "Nb", "Nb", "Nb", "Nb", "Nb", "Nb", "Nb", "Nb", "Nb", "Nb", "Nb", "Nb", "Nb", "Nb", "Nb", "Nb", "Nb", "Nb", "Nb", "Nb", "Nb", "Nb", "Nb", "Nb", "Nb", "Nb", "Nb", "Nb", "Nb", "Nb", "Nb", "Nb", "Nb", "Nb", "Nb", "Nb", "Nb", "Nb", "Nb"], "positions_A": [[-8.798, -20.58, 17.154], [-9.007, -18.72, 18.532], [-6.494, -20.354, 14.448], [-10.403, -17.64, 16.941], [-10.422, -15.603, 18.066], [-7.441, -17.16, 14.563], [-12.226, -14.544, 16.849], [-12.101, -12.81, 18.458], [-10.491, -13.3, 15.911], [-5.697, -21.066, 16.976], [-5.491, -18.731, 17.202], [-3.197, -19.34, 14.418], [-7.672, -17.932, 16.843], [-7.036, -15.791, 17.695], [-4.171, -16.157, 14.316], [-8.774, -14.629, 16.721], [-8.732, -11.984, 18.556], [-7.03, -13.555, 15.588], [-10.566, -11.36, 17.339], [-10.767, -9.404, 18.526], [-9.06, -11.207, 14.318], [-1.578, -20.73, 16.915], [-2.067, -18.586, 17.527], [0.358, -19.554, 15.47], [-3.635, -17.667, 16.07], [-3.531, -15.835, 17.643], [-0.857, -16.316, 15.28], [-5.29, -14.654, 16.63], [-5.255, -12.035, 18.185], [-3.491, -13.39, 15.688], [-7.134, -11.368, 17.013], [-7.096, -9.264, 17.709], [-5.779, -10.247, 14.469], [-3.571, -11.358, 16.794], [-3.557, -9.579, 18.218], [-1.658, -10.395, 15.728], [-6.447, -2.0, 13.458], [-3.187, -0.998, 13.426], [0.059, 0.001, 13.476], [-5.615, -5.08, 13.452], [-2.526, -3.93, 13.711], [0.766, -2.914, 13.667], [-4.621, -8.165, 13.624], [-1.522, -7.016, 13.596], [1.689, -6.045, 13.57], [-3.591, -11.249, 13.85], [-0.608, -10.134, 13.478], [2.689, -9.148, 13.571], [-1.744, -12.198, 11.887], [1.491, -11.18, 11.759], [-5.793, -10.184, 11.872], [-4.402, -3.046, 11.825], [-1.178, -2.044, 11.854], [-8.476, -1.002, 11.893], [-3.515, -6.077, 11.891], [-0.319, -5.049, 11.867], [-7.674, -4.06, 11.768], [-2.647, -9.153, 11.909], [0.582, -8.105, 11.808], [-6.75, -7.145, 11.807], [-0.587, -10.171, 10.19], [2.642, -9.154, 10.19], [-4.698, -8.137, 10.19], [-3.23, -1.017, 10.19], [0.0, 0.0, 10.19], [-3.817, -11.188, 10.19], [-2.349, -4.068, 10.19], [0.881, -3.051, 10.19], [-6.459, -2.034, 10.19], [-1.468, -7.12, 10.19], [1.762, -6.102, 10.19], [-5.578, -5.085, 10.19], [0.587, -8.137, 8.492], [-6.753, -7.12, 8.492], [-3.523, -6.102, 8.492], [1.468, -11.188, 8.492], [-5.872, -10.171, 8.492], [-2.642, -9.154, 8.492], [-1.174, -2.034, 8.492], [-8.515, -1.017, 8.492], [-5.285, 0.0, 8.492], [-0.294, -5.085, 8.492], [-7.634, -4.068, 8.492], [-4.404, -3.051, 8.492], [1.762, -6.102, 7.0], [-5.578, -5.085, 7.0], [-2.349, -4.068, 7.0], [2.642, -9.154, 7.0], [-4.698, -8.137, 7.0], [-1.468, -7.12, 7.0], [0.0, 0.0, 7.0], [-3.817, -11.188, 7.0], [-0.587, -10.171, 7.0], [0.881, -3.051, 7.0], [-6.459, -2.034, 7.0], [-3.23, -1.017, 7.0]]}, "structure_after_dft": {"cell_A": [[-10.57, 0.0, 0.0], [3.523, -12.205, 0.0], [0.0, 0.0, 25.556]], "symbols": ["Pt", "S", "S", "Pt", "S", "S", "Pt", "S", "S", "Pt", "S", "S", "Pt", "S", "S", "Pt", "S", "S", "Pt", "S", "S", "Pt", "S", "S", "Pt", "S", "S", "Pt", "S", "S", "Pt", "S", "S", "Pt", "S", "S", "Nb", "Nb", "Nb", "Nb", "Nb", "Nb", "Nb", "Nb", "Nb", "Nb", "Nb", "Nb", "Nb", "Nb", "Nb", "Nb", "Nb", "Nb", "Nb", "Nb", "Nb", "Nb", "Nb", "Nb", "Nb", "Nb", "Nb", "Nb", "Nb", "Nb", "Nb", "Nb", "Nb", "Nb", "Nb", "Nb", "Nb", "Nb", "Nb", "Nb", "Nb", "Nb", "Nb", "Nb", "Nb", "Nb", "Nb", "Nb", "Nb", "Nb", "Nb", "Nb", "Nb", "Nb", "Nb", "Nb", "Nb", "Nb", "Nb", "Nb"], "positions_A": [[-9.042, -20.614, 17.06], [-9.145, -18.708, 18.382], [-6.504, -20.364, 14.443], [-10.535, -17.536, 16.795], [-10.628, -15.537, 17.99], [-7.389, -17.176, 14.53], [-12.417, -14.54, 16.704], [-12.292, -12.863, 18.341], [-10.659, -13.339, 15.758], [-5.282, -20.979, 17.674], [-5.584, -18.702, 17.404], [-3.236, -19.399, 14.469], [-7.766, -17.953, 16.743], [-7.189, -15.787, 17.652], [-4.148, -16.241, 14.261], [-8.938, -14.573, 16.693], [-8.953, -12.514, 18.277], [-7.216, -13.757, 15.338], [-10.746, -11.47, 17.189], [-10.834, -9.427, 18.314], [-9.154, -11.243, 14.306], [-1.334, -20.366, 17.769], [-2.07, -18.23, 17.693], [0.065, -19.566, 15.471], [-3.756, -17.726, 16.131], [-3.736, -15.807, 17.548], [-1.005, -16.233, 15.126], [-5.471, -14.592, 16.582], [-5.436, -12.287, 17.968], [-3.678, -13.406, 15.532], [-7.351, -11.049, 17.962], [-6.758, -8.965, 18.59], [-5.806, -10.298, 14.44], [-3.797, -11.374, 16.577], [-3.516, -9.877, 18.284], [-1.799, -10.399, 15.705], [-6.439, -2.08, 13.382], [-3.218, -1.032, 13.287], [-0.0, -0.028, 13.424], [-5.666, -5.185, 13.368], [-2.499, -4.057, 13.802], [0.805, -2.991, 13.625], [-4.688, -8.21, 13.531], [-1.635, -7.084, 13.82], [1.66, -6.128, 13.553], [-3.684, -11.301, 13.683], [-0.675, -10.116, 13.45], [2.622, -9.191, 13.545], [-1.761, -12.203, 11.83], [1.463, -11.182, 11.734], [-5.829, -10.218, 11.8], [-4.38, -3.085, 11.792], [-1.179, -2.059, 11.821], [-8.506, -1.023, 11.834], [-3.5, -6.119, 11.893], [-0.352, -5.073, 11.859], [-7.69, -4.078, 11.712], [-2.663, -9.16, 11.865], [0.538, -8.108, 11.812], [-6.781, -7.175, 11.784], [-0.587, -10.171, 10.156], [2.642, -9.154, 10.156], [-4.698, -8.137, 10.156], [-3.23, -1.017, 10.156], [0.0, 0.0, 10.156], [-3.817, -11.188, 10.156], [-2.349, -4.068, 10.156], [0.881, -3.051, 10.156], [-6.459, -2.034, 10.156], [-1.468, -7.12, 10.156], [1.762, -6.102, 10.156], [-5.578, -5.085, 10.156], [0.587, -8.137, 8.486], [-6.753, -7.12, 8.486], [-3.523, -6.102, 8.486], [1.468, -11.188, 8.486], [-5.872, -10.171, 8.486], [-2.642, -9.154, 8.486], [-1.174, -2.034, 8.486], [-8.515, -1.017, 8.486], [-5.285, 0.0, 8.486], [-0.294, -5.085, 8.486], [-7.634, -4.068, 8.486], [-4.404, -3.051, 8.486], [1.762, -6.102, 7.007], [-5.578, -5.085, 7.007], [-2.349, -4.068, 7.007], [2.642, -9.154, 7.007], [-4.698, -8.137, 7.007], [-1.468, -7.12, 7.007], [0.0, 0.0, 7.007], [-3.817, -11.188, 7.007], [-0.587, -10.171, 7.007], [0.881, -3.051, 7.007], [-6.459, -2.034, 7.007], [-3.23, -1.017, 7.007]]}}, {"contact_thickness": "6 planes", "contact_strains": [0.0298, -0.0384], "area_A2": 129.0, "weight": 0.5, "values": {"electron_barrier_eV": 2.167, "hole_barrier_eV": 0.483, "work_function_of_slab_underside_eV": 3.694, "vacuum_level_change_on_adding_sheet_eV": 1.872, "rigid_work_of_separation_J_per_m2": 7.684, "spacing_between_outer_planes_A": 1.309}, "largest_force_eV_per_A": 0.134, "structure_from_learned_potential": {"cell_A": [[-10.57, 0.0, 0.0], [3.523, -12.205, 0.0], [0.0, 0.0, 27.208]], "symbols": ["Pt", "S", "S", "Pt", "S", "S", "Pt", "S", "S", "Pt", "S", "S", "Pt", "S", "S", "Pt", "S", "S", "Pt", "S", "S", "Pt", "S", "S", "Pt", "S", "S", "Pt", "S", "S", "Pt", "S", "S", "Pt", "S", "S", "Nb", "Nb", "Nb", "Nb", "Nb", "Nb", "Nb", "Nb", "Nb", "Nb", "Nb", "Nb", "Nb", "Nb", "Nb", "Nb", "Nb", "Nb", "Nb", "Nb", "Nb", "Nb", "Nb", "Nb", "Nb", "Nb", "Nb", "Nb", "Nb", "Nb", "Nb", "Nb", "Nb", "Nb", "Nb", "Nb", "Nb", "Nb", "Nb", "Nb", "Nb", "Nb", "Nb", "Nb", "Nb", "Nb", "Nb", "Nb", "Nb", "Nb", "Nb", "Nb", "Nb", "Nb", "Nb", "Nb", "Nb", "Nb", "Nb", "Nb", "Nb", "Nb", "Nb", "Nb", "Nb", "Nb", "Nb", "Nb", "Nb", "Nb", "Nb", "Nb"], "positions_A": [[-8.828, -20.637, 18.824], [-9.025, -18.778, 20.208], [-6.521, -20.359, 16.111], [-10.433, -17.693, 18.64], [-10.456, -15.636, 19.745], [-7.459, -17.158, 16.241], [-12.256, -14.595, 18.505], [-12.242, -12.859, 20.104], [-10.522, -13.338, 17.584], [-5.732, -21.077, 18.56], [-5.517, -18.764, 18.849], [-3.192, -19.345, 16.101], [-7.711, -17.958, 18.526], [-7.062, -15.83, 19.384], [-4.177, -16.191, 15.989], [-8.797, -14.654, 18.413], [-8.748, -12.005, 20.174], [-7.053, -13.579, 17.289], [-10.607, -11.402, 18.997], [-10.778, -9.443, 20.184], [-9.068, -11.22, 16.011], [-1.668, -20.802, 18.417], [-2.086, -18.656, 19.213], [0.315, -19.606, 17.178], [-3.639, -17.7, 17.761], [-3.556, -15.877, 19.317], [-0.879, -16.357, 16.974], [-5.314, -14.702, 18.305], [-5.292, -12.046, 19.863], [-3.528, -13.434, 17.349], [-7.127, -11.432, 18.602], [-7.15, -9.322, 19.338], [-5.762, -10.24, 16.16], [-3.537, -11.444, 18.522], [-3.662, -9.578, 19.822], [-1.687, -10.432, 17.376], [-6.45, -2.042, 15.135], [-3.171, -1.026, 15.106], [0.084, -0.009, 15.182], [-5.617, -5.106, 15.129], [-2.532, -3.928, 15.421], [0.77, -2.943, 15.347], [-4.621, -8.161, 15.273], [-1.558, -7.027, 15.293], [1.682, -6.071, 15.252], [-3.582, -11.276, 15.542], [-0.597, -10.159, 15.165], [2.672, -9.163, 15.29], [-1.745, -12.209, 13.562], [1.509, -11.178, 13.428], [-5.79, -10.185, 13.509], [-4.402, -3.051, 13.481], [-1.166, -2.044, 13.518], [-8.473, -1.006, 13.562], [-3.515, -6.075, 13.552], [-0.333, -5.052, 13.54], [-7.686, -4.072, 13.425], [-2.644, -9.158, 13.575], [0.568, -8.111, 13.481], [-6.768, -7.158, 13.466], [-0.587, -10.171, 11.893], [2.642, -9.154, 11.893], [-4.698, -8.137, 11.893], [-3.23, -1.017, 11.893], [0.0, 0.0, 11.893], [-3.817, -11.188, 11.893], [-2.349, -4.068, 11.893], [0.881, -3.051, 11.893], [-6.459, -2.034, 11.893], [-1.468, -7.12, 11.893], [1.762, -6.102, 11.893], [-5.578, -5.085, 11.893], [0.587, -8.137, 10.163], [-6.753, -7.12, 10.163], [-3.523, -6.102, 10.163], [1.468, -11.188, 10.163], [-5.872, -10.171, 10.163], [-2.642, -9.154, 10.163], [-1.174, -2.034, 10.163], [-8.515, -1.017, 10.163], [-5.285, 0.0, 10.163], [-0.294, -5.085, 10.163], [-7.634, -4.068, 10.163], [-4.404, -3.051, 10.163], [1.762, -6.102, 8.496], [-5.578, -5.085, 8.496], [-2.349, -4.068, 8.496], [2.642, -9.154, 8.496], [-4.698, -8.137, 8.496], [-1.468, -7.12, 8.496], [0.0, 0.0, 8.496], [-3.817, -11.188, 8.496], [-0.587, -10.171, 8.496], [0.881, -3.051, 8.496], [-6.459, -2.034, 8.496], [-3.23, -1.017, 8.496], [-7.634, -4.068, 7.0], [-4.404, -3.051, 7.0], [-1.174, -2.034, 7.0], [-6.753, -7.12, 7.0], [-3.523, -6.102, 7.0], [-0.294, -5.085, 7.0], [-5.872, -10.171, 7.0], [-2.642, -9.154, 7.0], [0.587, -8.137, 7.0], [-8.515, -1.017, 7.0], [-1.762, -12.205, 7.0], [1.468, -11.188, 7.0]]}, "structure_after_dft": {"cell_A": [[-10.57, 0.0, 0.0], [3.523, -12.205, 0.0], [0.0, 0.0, 27.208]], "symbols": ["Pt", "S", "S", "Pt", "S", "S", "Pt", "S", "S", "Pt", "S", "S", "Pt", "S", "S", "Pt", "S", "S", "Pt", "S", "S", "Pt", "S", "S", "Pt", "S", "S", "Pt", "S", "S", "Pt", "S", "S", "Pt", "S", "S", "Nb", "Nb", "Nb", "Nb", "Nb", "Nb", "Nb", "Nb", "Nb", "Nb", "Nb", "Nb", "Nb", "Nb", "Nb", "Nb", "Nb", "Nb", "Nb", "Nb", "Nb", "Nb", "Nb", "Nb", "Nb", "Nb", "Nb", "Nb", "Nb", "Nb", "Nb", "Nb", "Nb", "Nb", "Nb", "Nb", "Nb", "Nb", "Nb", "Nb", "Nb", "Nb", "Nb", "Nb", "Nb", "Nb", "Nb", "Nb", "Nb", "Nb", "Nb", "Nb", "Nb", "Nb", "Nb", "Nb", "Nb", "Nb", "Nb", "Nb", "Nb", "Nb", "Nb", "Nb", "Nb", "Nb", "Nb", "Nb", "Nb", "Nb", "Nb", "Nb"], "positions_A": [[-8.737, -20.542, 19.112], [-9.241, -18.725, 20.264], [-6.522, -20.37, 16.106], [-10.418, -16.785, 18.097], [-10.534, -15.339, 19.841], [-7.445, -17.167, 16.234], [-12.341, -14.267, 18.784], [-11.919, -12.482, 20.316], [-10.572, -13.138, 17.695], [-4.93, -20.734, 19.042], [-5.558, -18.552, 18.38], [-3.185, -19.294, 16.23], [-7.878, -17.785, 18.65], [-7.093, -15.654, 19.485], [-4.204, -16.104, 16.033], [-8.826, -14.389, 18.582], [-8.616, -12.312, 20.041], [-7.092, -13.735, 17.076], [-10.406, -11.231, 19.031], [-10.312, -9.166, 20.053], [-9.119, -11.195, 16.026], [-0.81, -19.915, 19.502], [-1.633, -17.844, 19.279], [0.023, -18.401, 16.227], [-3.385, -17.366, 17.919], [-3.616, -15.577, 19.483], [-0.967, -15.143, 15.912], [-5.355, -14.416, 18.449], [-5.278, -12.177, 19.604], [-3.485, -13.31, 17.369], [-7.09, -10.822, 19.385], [-6.224, -8.798, 18.851], [-5.78, -10.25, 16.102], [-3.557, -11.236, 18.369], [-3.334, -9.701, 20.088], [-1.57, -10.226, 17.57], [-6.576, -1.949, 15.065], [-3.32, -0.935, 15.148], [0.023, 0.035, 15.173], [-5.601, -5.048, 15.254], [-2.427, -4.042, 15.228], [0.727, -2.979, 15.218], [-4.693, -8.18, 15.232], [-1.442, -7.069, 15.198], [1.698, -6.081, 15.45], [-3.657, -11.263, 15.449], [-0.692, -10.114, 15.197], [2.652, -9.121, 15.259], [-1.77, -12.162, 13.511], [1.464, -11.173, 13.44], [-5.824, -10.175, 13.484], [-4.421, -3.038, 13.381], [-1.218, -2.021, 13.496], [-8.548, -0.99, 13.48], [-3.527, -6.098, 13.522], [-0.303, -5.072, 13.506], [-7.669, -4.074, 13.452], [-2.657, -9.154, 13.533], [0.594, -8.121, 13.485], [-6.752, -7.111, 13.546], [-0.587, -10.171, 11.894], [2.642, -9.154, 11.894], [-4.698, -8.137, 11.894], [-3.23, -1.017, 11.894], [0.0, 0.0, 11.894], [-3.817, -11.188, 11.894], [-2.349, -4.068, 11.894], [0.881, -3.051, 11.894], [-6.459, -2.034, 11.894], [-1.468, -7.12, 11.894], [1.762, -6.102, 11.894], [-5.578, -5.085, 11.894], [0.587, -8.137, 10.175], [-6.753, -7.12, 10.175], [-3.523, -6.102, 10.175], [1.468, -11.188, 10.175], [-5.872, -10.171, 10.175], [-2.642, -9.154, 10.175], [-1.174, -2.034, 10.175], [-8.515, -1.017, 10.175], [-5.285, 0.0, 10.175], [-0.294, -5.085, 10.175], [-7.634, -4.068, 10.175], [-4.404, -3.051, 10.175], [1.762, -6.102, 8.521], [-5.578, -5.085, 8.521], [-2.349, -4.068, 8.521], [2.642, -9.154, 8.521], [-4.698, -8.137, 8.521], [-1.468, -7.12, 8.521], [0.0, 0.0, 8.521], [-3.817, -11.188, 8.521], [-0.587, -10.171, 8.521], [0.881, -3.051, 8.521], [-6.459, -2.034, 8.521], [-3.23, -1.017, 8.521], [-7.634, -4.068, 7.049], [-4.404, -3.051, 7.049], [-1.174, -2.034, 7.049], [-6.753, -7.12, 7.049], [-3.523, -6.102, 7.049], [-0.294, -5.085, 7.049], [-5.872, -10.171, 7.049], [-2.642, -9.154, 7.049], [0.587, -8.137, 7.049], [-8.515, -1.017, 7.049], [-1.762, -12.205, 7.049], [1.468, -11.188, 7.049]]}}], "notes_on_the_results": {"notes": ["in the first cell, the atoms of the sheet's lowest plane lie from 0.72 to 2.22 Å over the contact's top plane, and the barriers are means over places that differ by up to 1.67 eV", "in the second cell, the atoms of the sheet's lowest plane lie from 0.67 to 2.46 Å over the contact's top plane, and the barriers are means over places that differ by up to 1.24 eV", "a bond in the sheet has changed by over 10%, so the barriers only say where the free sheet's edges would lie"]}, "run_times": ["starting structure from the learned potential PET-MAD, 2 runs (96 to 108 atoms): 108 to 116 s each on 16 vCPUs (Intel Xeon).", "r²SCAN+rVV10 relaxation in our DFT code, 4 runs (96 to 108 atoms): 1,935 to 2,798 s each on 60 vCPUs (AMD EPYC, Intel Xeon).", "r²SCAN+rVV10 single point in our DFT code, 2 runs (96 to 108 atoms): 146 to 243 s each on 60 vCPUs (AMD EPYC, Intel Xeon).", "r²SCAN+rVV10 single points on the whole and its two parts in our DFT code, 2 runs (96 to 108 atoms): 167 to 177 s each on 60 vCPUs (AMD EPYC, Intel Xeon)."]}